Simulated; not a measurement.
{"formula": "HfO2", "space_group": "P2_1/c", "property": "point defect", "of": {"defect": "Ta on Hf's site"}, "method": {"name": "r²SCAN supercell at one k-point, searched from several starting structures in PBEsol, relaxed in VASP, given its energies by single points in our DFT code, corrected for its size, and set against HSE06's band edges, with VASP's changes of energy in a larger supercell of 144 atoms", "program": "VASP 6.6.1 for the supercells' structures, with our DFT code for their energies, our DFT code for the band edges and the permittivity, and pydefect 0.10.1 for the correction", "known_error": "Twenty donors' levels were 0.15 eV from measured ones on average, but the seven deeper than 0.1 eV were 0.4 off and the worst 1.4; formation energies were 0.5 eV off for Schottky and Frenkel pairs, nearly all in halides, and a like calculation of neutral oxygen vacancies was 0.8 eV off; those tests had no larger supercell. All those tests but the oxygen vacancies' had VASP's energies for the supercells, and not our DFT code's. The cells weren't relaxed again in our DFT code, which would usually change the energies only slightly. A capture's relaxation and emission peak are more sensitive to that."}, "notes": ["Charges from +1 to −3 were calculated, in a supercell of 72 atoms whose images lie 9.5 Å apart. There, at one mean-value k-point, away from Γ, VASP relaxed 38 defect structures with PBEsol, and then, with r²SCAN, the best at each charge that the defect held. A relaxation stops, often at its first step in the second functional, once it is predicted to gain under 4 meV more in the first or 8 meV in the second, and that gain is counted. One that runs out of steps may have up to 50 meV left. The size correction (after Kumagai and Oba) uses a static permittivity of 15 to 20 by axis.", "The remaining notes are on the crystal's structure and ground state.", "The gap in r²SCAN is typically 20 to 30% too narrow, by our tests."], "caution": "Some of these results are doubtful; see the notes after them.", "values": {"host_band_gap_eV": 5.69, "stable_charges": [1, 0, -1, -2], "transition_levels": [{"charges": "+1/0", "above_valence_band_eV": 4.55, "below_conduction_band_eV": 1.14}, {"charges": "0/-1", "above_valence_band_eV": 5.02, "below_conduction_band_eV": 0.67}, {"charges": "-1/-2", "above_valence_band_eV": 5.67, "below_conduction_band_eV": 0.02}], "formation_energy_with_fermi_level_at_valence_band_top_eV": {"+1": -3.82, "0": 0.73, "-1": 5.75, "-2": 11.42, "-3": 17.29}, "formation_energy_with_fermi_level_in_mid_gap_eV": -0.97, "growth_for_these_energies": {"favours_the_defect": "most", "chemical_potentials_from_elements_at_0_K_eV": {"Ta": -0.11, "Hf": -2.84}, "in_equilibrium_with": ["solid Ta₄O₅ (structure by analogy)", "solid Ta₂O₅ (structure by analogy)"]}, "unpaired_electrons": {"+1": 0, "0": 1, "-1": 2, "-2": 1}, "capture_of_a_carrier": {"charge_before": 0, "captures": "hole", "zero_phonon_line_eV": 4.55, "relaxation_energy_eV": 0.83, "mean_phonon_energy_meV": 79, "huang_rhys_factor": 10.6, "classical_barrier_to_nonradiative_capture_eV": 4.16, "emission_peak_if_radiative_eV": 3.72, "emission_width_at_300_K_eV": 0.63}}, "structure": {"cell": {"a": 5.115, "b": 5.181, "c": 5.296, "beta": 99.48}, "sites": [["Hf", "4e", 0.2238, 0.0419, 0.2918], ["O", "4e", 0.0519, 0.7424, 0.5216], ["O", "4e", 0.4302, 0.1667, 0.6556]], "relaxed_in": "r²SCAN", "starting_structure": "a measured one from the Crystallography Open Database"}, "ground_state": {"method": "r²SCAN", "program": "our DFT code", "energy_above_hull_meV_per_atom": 0, "magnetic_order": "none"}, "notes_on_the_results": {"notes": ["Aligned by the mean electrostatic potential, HSE06's valence-band top lies 0.69 eV below r²SCAN's, and its conduction-band bottom 0.45 eV above r²SCAN's, whose gap is 4.55 eV with the supercell's settings. These values leave out spin–orbit coupling, which hardly changes the ground state's gap. Unless it is said below, a deep level stays put while those edges move, so its depth changes by that edge's shift.", "The formation energies and levels are from single points in our DFT code with r²SCAN, at the same k-point, on the structures that VASP relaxed: the perfect cell's and the defect's at charges of +1, 0, −1, −2 and −3. The elements' energies are our DFT code's too, as the chemical potentials are. The structures, the spins, the orbitals that decide which states count, the changes in the larger supercell and the relaxation that follows a capture are VASP's. So are r²SCAN's own gap and band edges above, and the energy by which the perfect crystal traps a carrier, which therefore compares only roughly with the energies here.", "With r²SCAN, VASP also relaxed the states that are stable or nearly so in a larger supercell, of 144 atoms whose images lie 12.4 Å apart, and corrected them likewise. That changed their energies by 0.00 eV at +1, 0.00 eV at 0, 0.00 eV at −1, −0.05 eV at −2 and −0.07 eV at −3. The results include those changes, while the structures, the relaxation that follows a capture and any other state's energy are the first cell's. Counting from the valence-band top, the first cell alone gave (+1/0) at 4.55 eV; (0/−1) at 5.02 eV.", "At a charge of +1, it has 7 O at 1.95 to 2.22 Å, where Hf had 7 O at 2.04 to 2.25 Å. At a charge of 0, with one unpaired electron and 81% of the atoms' spin on one Ta, it has 7 O at 2.02 to 2.23 Å, where Hf had 7 O at 2.04 to 2.25 Å. At a charge of −1, with two unpaired electrons and 76% of the atoms' spin on one Ta, it has 7 O at 2.10 to 2.27 Å, where Hf had 7 O at 2.04 to 2.25 Å. At a charge of −2, with one unpaired electron and 76% of the atoms' spin on one Ta, it has 7 O at 2.09 to 2.27 Å, where Hf had 7 O at 2.04 to 2.25 Å.", "At a charge of 0 the defect can capture a hole from the valence-band top, which frees 4.55 eV. The atoms then move, by 1.4 amu^½ Å in mass-weighted distance, and give 0.83 eV to phonons, so the emission peaks at 3.72 eV. Of that relaxation, 0.34 eV is the correction for the cell's size, mostly for the ions' polarisation beyond it. The motion and its forces are only those within the cell. By the forces that set off that motion, the phonons' mean energy is 79 meV, and so the Huang–Rhys factor is 11. That makes the band 0.60 eV wide at half its height in the cold, and 0.63 eV at 300 K. The two states' parabolas cross 4.2 eV up, which is the classical barrier to capture without light. Any error in HSE06's gap passes into these energies. Stiff modes rule the phonons' mean energy, so the Huang–Rhys factor is a lower bound. The hole is taken from its band's edge, though by this method it first traps itself in this crystal, by 0.40 eV, which would lower the zero-phonon line by as much. In our tests in GaN, this method's emission peaks were 0.15 to 0.9 eV too low.", "Where Ta has a partly filled d or f shell, its levels are less sure, since r²SCAN misplaces such a shell. That near the conduction-band bottom, and at so high a charge, (−1/−2) may not lie in the gap at all, given the error of the correction for the cell's size.", "O₂ is taken as no richer than at 1000 K and 1 bar, and all else is at 0 K. With the Fermi level less than 3.82 eV above the valence-band top its energy is below zero, so it would form until it had pushed the Fermi level back.", "At a charge of −3, where it isn't stable, the last carriers may be the band's own, which only so small a cell holds near the defect. The level (−1/−2) lies inside r²SCAN's own conduction band, and would leave the gap if it moved with that edge to HSE06's. Each charge's spin was chosen in PBEsol, at a k-point that splits degenerate levels, so a higher one may be the true one. Only the nearest neighbours are listed, so longer bonds may be left out. HSE06 often makes so wide a gap too narrow, by a few tenths of an eV or, in the widest, by over 2 eV, so levels may lie further from one edge or both than is given, and one just inside the true gap may be missed. The edges' error also passes into the formation energies of charged states, and of those with a shallow or localised carrier."]}, "run_times": {"this_property": ["Our DFT code, r²SCAN single point, 7 runs: from 15 s (12 atoms, 72 k-points) to 77 s (72 atoms, 1 k-point, spin-polarised, charged cell) on 4 vCPUs (Intel Xeon), summing to 5.7 min.", "Our DFT code, HSE06 single point with band energies (12 atoms, 40 k-points, bands at 5 k-points): 63 s on 16 vCPUs (Intel Xeon).", "Our DFT code, r²SCAN single point with band energies (12 atoms, 126 k-points, bands at 4 k-points): 15 s on 4 vCPUs (Intel Xeon).", "Our DFT code, r²SCAN DFPT Γ-point phonons, permittivity and Born charges with their ground state (12 atoms, 72 k-points, further k-points of its own for the field's response): 29 s on 16 vCPUs (Intel Xeon).", "pydefect, finite-size charge corrections, 46 runs: 2 to 4 s each on 4 vCPUs, summing to 1.8 min.", "Its runs, timed or not, include those on the perfect crystal, and any on an element, but not those behind its hull of competing phases."]}}